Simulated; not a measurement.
{"formula": "Y4ZnC2S", "space_group": "P-6m2", "property": "orbital make-up of the electronic states", "method": {"name": "r²SCAN, with Löwdin's projections of the states", "program": "our DFT code", "known_error": "In our tests on 61 crystals, our DFT code and VASP agreed within 0.05 eV on a centre and 1 point on a share nine times in ten, but another choice of orbitals often changes a share by 10 to 60% of itself, and typically moves a centre by 0.1 eV, or by 0.3 for an early metal's d and 0.7 for a metal's p."}, "notes": ["Our DFT code projects the states on free atoms' orbitals, made orthogonal by Löwdin's method, and our own script averages over energy, so counts and shares are approximate.", "A shell's centre is the mean energy of the middle 80% of its filled states, over all its element's atoms, and its marks are the means around their 10% and 90% points. Its count includes its share of the bonds, so a formally empty shell has one too.", "In our tests against measurement (in arXiv:1505.05245 and arXiv:2007.11150), r²SCAN put the d states of Zn and Cd 1.6 to 3.2 eV too high.", "Energies are from the Fermi level, and states are counted down to −17 eV. A shell may have gaps between its marks, so its centre is a mean and needn't be a level. Weight in a distant band can pull a mark far out, and the centre too.", "Densities of states are of both spins, and are converged to about 5%, except beside narrow peaks and in dips. Those at the Fermi level are averaged over about 0.1 eV, so beside a steep edge they take in its tail.", "The rest of the states lies in shells that aren't named, such as most elements' outer s, or in no orbital, as between the atoms. Most metals' empty p shells aren't projected on, so their neighbours' counts and shares take in part of that weight.", "The d shell of Y is wide enough to take in part of the neighbours' states, so its weight in the filled states and at the Fermi level can be too high.", "The remaining notes are on the crystal's structure and ground state.", "r²SCAN can give a metal moments that are too large, or that the real one lacks, and can choose the wrong order."], "caution": "The crystal's structure or ground state is in some doubt; see the notes after the results.", "values": {"filled_shells": {"Y 4d": {"electrons_per_atom": 1.9, "centre_eV": null, "lower_mark_eV": null, "upper_mark_eV": -0.6}, "Zn 3d": {"electrons_per_atom": 10.0, "centre_eV": -7.18, "lower_mark_eV": -7.3, "upper_mark_eV": -7.1}, "C 2p": {"electrons_per_atom": 3.4, "centre_eV": -1.58, "lower_mark_eV": -2.5, "upper_mark_eV": -1.0}, "S 3p": {"electrons_per_atom": 4.8, "centre_eV": -3.9, "lower_mark_eV": -4.9, "upper_mark_eV": -2.4}}, "states_at_the_fermi_level_per_eV_per_atom": 0.13, "mean_states_per_eV_per_atom_in_ranges_from_the_fermi_level": {"−1.5 to 0 eV": 0.65, "−0.3 to 0 eV": 0.24, "0 to 0.3 eV": 0.17, "0 to 1.5 eV": 0.4}, "shares_at_the_fermi_level_percent": {"Y 4d": 70, "C 2p": 4, "the rest": 25}, "states_at_the_fermi_level_per_eV_per_atom_of_its_element": {"Y 4d": 0.19, "Zn 3d": 0.004, "C 2p": 0.021, "S 3p": 0.005}}, "structure": {"cell": {"a": 3.674, "c": 13.855}, "sites": [["Y", "2g", 0, 0, 0.3637], ["Y", "2h", "1/3", "2/3", 0.1699], ["Zn", "1a", 0, 0, 0], ["C", "2i", "2/3", "1/3", 0.2662], ["S", "1d", "1/3", "2/3", 0.5]], "relaxed_in": "r²SCAN", "starting_structure": "a calculated one from the Open Quantum Materials Database"}, "ground_state": {"method": "r²SCAN", "program": "our DFT code", "energy_above_hull_meV_per_atom": 79, "magnetic_order": "antiferromagnetic", "kind_of_order_is_decided_in_this_method": false}, "notes_on_the_results": {"notes": ["Part of Y 4d lies far down, among the s bands, which pull its lower mark down to −8.2 eV, and can pull its centre too, which comes out at −2.57 eV, so neither is given as a value.", "Within 1.5 eV of the Fermi level the density of states, per eV and atom and averaged over about 0.1 eV, is highest (1.76) at −1.25 eV. It stays above half of that from −1.63 to −1.07 eV, which reaches beyond those 1.5 eV. Within 1.5 eV of the Fermi level it is lowest (0.12) at −0.80 eV.", "The remaining notes are on the crystal's structure and ground state.", "The magnetic order is undecided, since the lowest states are too close to rank with confidence."]}, "run_times": {"this_property": ["Our DFT code, r²SCAN single point with density of states (16 atoms, 363 k-points, 1,323-point k-mesh for the density of states, spin-polarised): 1.7 min on 16 vCPUs (Intel Xeon)."]}}